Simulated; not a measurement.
{"formula": "FeSi2", "space_group": "Cmce", "property": "relaxed structure and ground state", "method": {"name": "B3LYP", "program": "dft", "in_general": "The crystal is relaxed with density functional theory in a plane-wave PAW code, using B3LYP, a hybrid functional that was fitted to molecules, with a fifth of exact exchange, with spin. DFT starts from a learned potential's guess (PET-MAD or PET-OMat) where that lies near the starting structure, and from the starting structure too where the guess goes far. A few collinear magnetic orders are tried wherever a moment survives, and the relaxation keeps the starting symmetry unless such an order lowers it. All this is at 0 K, for perfectly ordered crystals, without zero-point energy, spin–orbit coupling, a Hubbard U or long-range dispersion forces. Here r²SCAN relaxes each crystal first and searches its magnetic orders. B3LYP then relaxes it again on a coarser k-mesh, and its energy is corrected to the usual mesh by the change that r²SCAN shows between the two. In HSE06, where we tested it, that leaves an error of about 2 meV per atom in an insulator, and up to 20 in a metal. Where both functionals give a crystal no moments and a gap of over 0.15 eV, and r²SCAN shows that the coarser mesh displaces its structure, that is corrected in the same way.", "caveats": ["If this gap lies between the filled and the empty d levels of Fe, a hybrid may overstate it, since in pyrite HSE06 sets such levels over 1 eV farther apart than GW does (Zhang and Jiang, 2021, Front. Chem. 9, 747972)."]}, "structure": {"cell": {"a": 9.938, "b": 7.717, "c": 7.822}, "sites": [["Fe", "8d", 0.2176, 0, 0], ["Fe", "8f", 0, 0.1954, 0.1866], ["Si", "16g", 0.1271, 0.042, 0.7289], ["Si", "16g", 0.1276, 0.2273, 0.4518]], "relaxed_in": "B3LYP", "starting_structure": "a measured one from the Crystallography Open Database", "before_relaxation": {"space_group": "Cmce", "cell": {"a": 9.863, "b": 7.791, "c": 7.833}, "sites": [["Fe", "8d", 0.2146, 0, 0], ["Fe", "8f", 0, 0.1914, 0.1851], ["Si", "16g", 0.1273, 0.045, 0.7261], ["Si", "16g", 0.1282, 0.2254, 0.4488]]}}, "values": {"volume_Å3_per_atom": 12.5, "density_g_per_cm3": 4.96, "formation_energy_eV_per_atom": 0.062, "band_gap_eV": 1.77, "least_direct_gap_eV": 1.82, "magnetic_order": "none"}, "measured": ["Measured at an unlisted temperature: a = 9.863 Å, b = 7.791 Å and c = 7.833 Å (Dusausoy et al., Acta Crystallographica B 27, 1209, 1971; COD 2106045). The relaxed volume is 0.3% smaller. In the measured cell, the relaxed fractional coordinates put every atom within 0.04 Å of its measured place."], "notes_on_the_results": {"notes": ["Relaxed FeSi₂: space group Cmce, 24 atoms in the primitive cell, 12.50 Å³ per atom, 4.96 g/cm³", "Neighbours: Fe1 has 8 Si at 2.32 to 2.39 Å. Fe2 has 8 Si at 2.31 to 2.44 Å [distorted cube]. Si1 has 4 Fe at 2.32 to 2.41 Å and 5 Si at 2.46 to 2.60 Å. Si2 has 4 Fe at 2.31 to 2.44 Å and 5 Si at 2.49 to 2.60 Å. The shortest Fe–Fe distance is 3.01 Å.", "Formation energy: 0.062 eV per atom, from ferromagnetic bcc Fe (space group Im-3m) and Si (space group Fd-3m).", "Magnetism: no moments. No lower state with moments came from a search in r²SCAN, or from a start with high spins in B3LYP.", "r²SCAN had relaxed the crystal to 12.22 Å³ per atom.", "Band gap (B3LYP): 1.77 eV, indirect, from the zone-boundary point k = (1, 0, 0) to the zone-boundary point k = (0, 0, 0.5). The least direct gap is 1.82 eV, at the zone-boundary point k = (1, 0, 0). If this gap lies between the filled and the empty d levels of Fe, a hybrid may overstate it, since in pyrite HSE06 sets such levels over 1 eV farther apart than GW does (Zhang and Jiang, 2021, Front. Chem. 9, 747972). On this structure r²SCAN's gap is 0.85 eV, from the zone-boundary point k = (1, 0, 0) to a point near k = (0.1, 0, 0.25), and its least direct gap is 0.92 eV. Here k is in the reciprocal axes of the conventional cell."]}, "run_times": {"this_calculation": ["r²SCAN single point, 4 runs (24 atoms): from 9 s (32 k-points) to 75 s (128 k-points) on 4 vCPUs, summing to 2.1 min.", "r²SCAN relaxation (24 atoms, 36 k-points, 6 steps): 15 s on 4 vCPUs (Intel Xeon 6975P-C).", "B3LYP single point, 3 runs (24 atoms): from 36 s (32 k-points) to 82 s (32 k-points, spin-polarised) on 16 vCPUs (AMD EPYC), summing to 3.3 min.", "B3LYP single point (24 atoms, 32 k-points, spin-polarised): 6.9 min on 16 vCPUs (AMD EPYC).", "B3LYP relaxation (24 atoms, 32 k-points, 6 steps): 76 s on 16 vCPUs (AMD EPYC).", "r²SCAN single point with band energies, 2 runs (24 atoms, 72 k-points): 22 s (bands at 17 k-points) and 45 s (bands at 102 k-points) on 16 vCPUs (AMD EPYC).", "B3LYP single point with band energies (24 atoms, 64 k-points, bands at 6 k-points): 60 s on 16 vCPUs (AMD EPYC).", "Together these used 3.8 vCPU-hours."]}}